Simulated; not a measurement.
{"formula": "CaMg(TeO3)2", "space_group": "C2/c", "property": "effective masses", "method": {"name": "r²SCAN without spin–orbit coupling or phonons, as the bare bands' conductivity masses, averaged over each edge's carriers at 300 K", "program": "The DFT code and BoltzTraP2 26.3.1", "known_error": "In our tests against HSE06 with spin–orbit coupling, r²SCAN's mean masses were 8% off for the electrons of 12 semiconductors and 13% off for the holes of nine, which were mostly too light."}, "notes": ["A carrier's mass is the harmonic mean over directions.", "The distance to the next band is the least at one k-point, among the states within 0.1 eV of the edge.", "Coordinates of k are in the reciprocal axes of the conventional cell.", "The remaining notes are on the crystal's structure and ground state.", "The gap in r²SCAN is typically 20 to 30% too narrow, by our tests."], "structure": {"cell": {"a": 10.195, "b": 10.323, "c": 7.005, "beta": 116.17}, "sites": [["Ca", "4e", 0, 0.0597, 0.25], ["Mg", "4e", 0, 0.7418, 0.25], ["Te", "8f", 0.1951, 0.3622, 0.2709], ["O", "8f", 0.099, 0.1207, 0.6469], ["O", "8f", 0.1288, 0.367, 0.9789], ["O", "8f", 0.1912, 0.1829, 0.301]], "relaxed_in": "r²SCAN", "starting_structure": "a calculated one from the Alexandria database"}, "values": {"electron_mass_mₑ": 1.9, "electron_masses_by_direction_mₑ": {"at 9° from a": 1.1, "along b": 1.6, "at 9° from the normal to the ab plane": 19}, "electron_density_of_states_mass_mₑ": 3.7, "effective_density_of_conduction_states_at_300_K_per_cm3": 1.8e+20, "conduction_bottom_at": "zone-boundary point k = (0, 1, 0)", "distance_to_the_next_conduction_band_eV": 0.0, "hole_mass_mₑ": 2.2, "hole_masses_by_direction_mₑ": {"at 18° from [10−1]": 1.4, "along b": 2.6, "at 5° from [101]": 3.8}, "hole_density_of_states_mass_mₑ": 2.2, "effective_density_of_valence_states_at_300_K_per_cm3": 8.4e+19, "valence_top_at": "Γ", "distance_to_the_next_valence_band_eV": 0.13}, "ground_state": {"method": "r²SCAN", "program": "dft", "energy_above_hull_meV_per_atom": 95, "magnetic_order": "none"}, "run_times": {"this_property": ["r²SCAN single point with band energies, 6 runs (20 atoms, 36 k-points): from 9 s (bands at 53 k-points) to 23 s (bands at 320 k-points) on 16 vCPUs, summing to 1.7 min.", "BoltzTraP2, band interpolation and Boltzmann transport (20 atoms, 6 bands, 625 irreducible k-points): 27 s on 4 vCPUs (AMD EPYC).", "Together these used 29 vCPU-minutes."]}}